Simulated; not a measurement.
{"formula": "Cd2Ge2As3P", "space_group": "C2", "property": "Seebeck coefficient against doping and temperature", "of": {"carriers": "electrons"}, "method": {"name": "Boltzmann equation at a constant relaxation time, on r²SCAN's bands with spin–orbit coupling and without rVV10", "program": "The DFT code and BoltzTraP2 26.3.1", "known_error": "In our tests on 18 doped crystals with gaps under 1 eV in r²SCAN, it missed 76 measured coefficients by 24 μV/K in the median, and nine in ten by under 100."}, "notes": ["BoltzTraP2 interpolated the bands from 370 k-points that symmetry leaves distinct, and misses further points near the edges by about 2 meV.", "Each mass is that of one parabolic band with as many electrons and the same conductivity or Seebeck coefficient. Those are of the electrons alone, and count the undoped crystal's own among them.", "The values without an axis are for grains of all orientations side by side. In so low a symmetry the axes are the conductivity's principal ones, which are found anew at each doping and temperature.", "While one sign of carrier conducts, the coefficient depends on how the relaxation time changes with energy, and not on its length. The second set of values has scattering in proportion to the density of states, which in doped crystals missed measurements by more, nearly always falling short, and sometimes had the wrong sign.", "Doping only moves the Fermi level in the static crystal's bands, which is crude at 10²¹ per cm³. Phonon drag and polarons are left out, and whether the crystal can be so doped or so heated isn't calculated."], "caution": "Some of these results are doubtful; see the notes after them.", "values": {"net_doping_per_cm3": [1e+18, 1e+19, 1e+20, 1e+21], "seebeck_coefficient_microvolt_per_K": {"300 K": [-125, -40, null, null], "600 K": [-208, -81, null, null], "900 K": [-220, -128, null, null]}, "seebeck_coefficient_with_scattering_by_density_of_states_microvolt_per_K": {"300 K": [-72, -5, null, null], "600 K": [-139, -19, null, null], "900 K": [-171, -41, null, null]}, "seebeck_coefficient_by_axis_microvolt_per_K": {"best conducting": {"300 K": [-123, -39, null, null], "600 K": [-205, -78, null, null], "900 K": [-216, -123, null, null]}, "second": {"300 K": [-126, -41, null, null], "600 K": [-210, -83, null, null], "900 K": [-222, -131, null, null]}, "third": {"300 K": [-126, -41, null, null], "600 K": [-211, -83, null, null], "900 K": [-223, -132, null, null]}}, "conductivity_over_relaxation_time_1e18_per_ohm_m_s": {"300 K": [0.5, 3.2, null, null], "600 K": [0.43, 3.0, null, null], "900 K": [0.47, 2.7, null, null]}, "conductivity_over_relaxation_time_by_axis_1e18_per_ohm_m_s": {"best conducting": {"300 K": [0.6, 3.6, null, null], "600 K": [0.51, 3.4, null, null], "900 K": [0.55, 3.1, null, null]}, "second": {"300 K": [0.46, 3.0, null, null], "600 K": [0.4, 2.8, null, null], "900 K": [0.44, 2.6, null, null]}, "third": {"300 K": [0.43, 2.9, null, null], "600 K": [0.38, 2.7, null, null], "900 K": [0.42, 2.5, null, null]}}, "undoped_seebeck_coefficient_microvolt_per_K": {"300 K": -459, "600 K": -259, "900 K": -174}, "undoped_seebeck_coefficient_with_scattering_by_density_of_states_microvolt_per_K": {"300 K": -701, "600 K": -350, "900 K": -224}, "undoped_seebeck_coefficient_by_axis_microvolt_per_K": {"best conducting": {"300 K": -338, "600 K": -242, "900 K": -173}, "second": {"300 K": -558, "600 K": -270, "900 K": -175}, "third": {"300 K": -555, "600 K": -269, "900 K": -176}}, "undoped_conductivity_over_relaxation_time_1e18_per_ohm_m_s": {"300 K": 0.00019, "600 K": 0.035, "900 K": 0.27}, "undoped_conductivity_over_relaxation_time_by_axis_1e18_per_ohm_m_s": {"best conducting": {"300 K": 0.00025, "600 K": 0.043, "900 K": 0.32}, "second": {"300 K": 0.00016, "600 K": 0.032, "900 K": 0.25}, "third": {"300 K": 0.00015, "600 K": 0.031, "900 K": 0.24}}, "undoped_carriers_of_each_sign_per_cm3": {"300 K": 270000000000000.0, "600 K": 6.6e+16, "900 K": 6.3e+17}, "fermi_level_above_the_conduction_band_bottom_eV": {"300 K": [0.07, 0.26, null, null], "600 K": [0.03, 0.25, null, null], "900 K": [-0.01, 0.21, null, null]}, "conductivity_mass_in_electron_masses": {"300 K": [0.057, 0.089, null, null], "600 K": [0.066, 0.094, null, null], "900 K": [0.08, 0.1, null, null]}, "seebeck_mass_in_electron_masses": {"300 K": [0.047, 0.063, null, null], "600 K": [0.052, 0.066, null, null], "900 K": [0.06, 0.076, null, null]}, "highest_power_factor_over_relaxation_time_1e10_W_per_m_K2_s": {"300 K": 0.78, "600 K": 2.6, "900 K": 12}, "doping_at_that_power_factor_per_cm3": {"300 K": 8e+17, "600 K": 5e+19, "900 K": 7e+19}, "seebeck_coefficient_at_that_power_factor_microvolt_per_K": {"300 K": -136, "600 K": -56, "900 K": -110}, "with_a_coefficient_of_at_least_100_microvolt_per_K": {"highest_power_factor_over_relaxation_time_1e10_W_per_m_K2_s": {"600 K": 2.1}, "doping_at_that_power_factor_per_cm3": {"600 K": 3e+18}, "seebeck_coefficient_at_that_power_factor_microvolt_per_K": {"600 K": -134}}, "gap_of_these_bands_eV": 0.42}, "structure": {"cell": {"a": 12.538, "b": 5.921, "c": 5.879, "beta": 117.47}, "sites": [["Cd", "4c", 0.1205, 0, 0.8608], ["Ge", "4c", 0.1236, 0.5125, 0.3781], ["As", "2a", 0, 0.2878, 0], ["As", "4c", 0.2505, 0.2608, 0.7244], ["P", "2b", 0, 0.7225, 0.5]], "relaxed_in": "r²SCAN+rVV10", "starting_structure": "a calculated one from the Open Quantum Materials Database"}, "ground_state": {"method": "r²SCAN+rVV10", "program": "dft", "energy_above_hull_meV_per_atom": 2, "magnetic_order": "none"}, "notes_on_the_results": {"notes": ["The undoped crystal's own electrons and holes change the coefficient by 10 μV/K or more up to 10¹⁸ per cm³ at 900 K, and the second set's often at heavier doping and lower temperature too. Those values hang on the gap, and on giving electrons and holes the same relaxation time. r²SCAN usually makes a gap too narrow. HSE06 gives these bands a gap of 0.83 eV.", "The bands have a gap of 0.42 eV, against a gap of 0.45 eV without spin–orbit coupling.", "Within 0.3 eV of their bottom, the conduction bands have minima at Γ (one valley).", "The undoped values hang on the gap, and the coefficient above all on the assumption that electrons and holes have the same relaxation time. At 300 and 600 K they hold only for a perfect crystal, since a real one's defects can outnumber so few carriers.", "A null Seebeck coefficient at one doping is where the Fermi level would lie over 0.5 eV beyond the gap, which wasn't calculated.", "The highest power factor is sought among the dopings of 10¹⁷ to 10²¹ per cm³ that give the coefficient the carriers' own sign, and leave the Fermi level within 0.5 eV of the gap. At 600 and 900 K it is still rising at one of those limits. At 600 K its coefficient is under 100 μV/K in size, so the carriers' own conduction of heat would leave a poor thermoelectric.", "The remaining notes are on the crystal's structure and ground state.", "In r²SCAN+rVV10, a gap as narrow as this crystal's is often half the real one, or less."]}, "run_times": {"this_property": ["r²SCAN single point, 2 runs (8 atoms): 12 s (48 k-points) and 16 s (200 k-points) on 4 vCPUs (Intel Xeon 6975P-C).", "r²SCAN single point with band energies, 2 runs (8 atoms, 135 k-points): 11 s (bands at 5 k-points) and 31 s (bands at 172 k-points) on 4 vCPUs.", "r²SCAN+SOC single point with band energies, 2 runs (8 atoms, 96 k-points): 95 s (bands at 58 k-points) and 2.2 min (bands at 135 k-points) on 4 vCPUs (Intel Xeon Platinum 8488C).", "r²SCAN+SOC single point with band energies (8 atoms, 96 k-points, bands at 156 k-points): 62 s on 16 vCPUs (Intel Xeon).", "r²SCAN+SOC single point with band energies (8 atoms, 96 k-points, bands at 53 k-points): 3 s on one H100 GPU.", "BoltzTraP2, band interpolation and Boltzmann transport (8 atoms, 10 bands, 370 irreducible k-points): 17 s on 4 vCPUs (AMD EPYC).", "BoltzTraP2, band interpolation and search for valleys (8 atoms, 10 bands, 370 irreducible k-points): 15 s on 4 vCPUs (Intel Xeon).", "Together these used 39 vCPU-minutes and 3 s of an H100."]}}